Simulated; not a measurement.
{"property": "core-level binding energies and their shifts (XPS)", "surface": "hydroxylated monoclinic HfO₂(-111), with 2.3 terminal OH and 2.3 bridging OH per nm²", "species": "SiCl4 (silicon tetrachloride), after a reaction on the surface. It is split into Cl3Si (bonded to the surface's Hf and O) and Cl (bonded to the surface's Hf). Within the adsorbate 1 Si–Cl bond opened.", "structure_from": "r²SCAN+rVV10 in our DFT code relaxed it, after a search with a learned potential. That search was for the whole adsorbate and met this product on the way, so other products may lie lower, and the barrier to it wasn't calculated. In that functional it lies at -2.70 eV from the clean slab and the free adsorbate.", "series": ["Core levels of the products of the adsorption of the chlorosilanes on hydroxylated monoclinic HfO₂(-111), with 2.3 terminal OH and 2.3 bridging OH per nm², changing the number of Cl", "Core levels of the products of the adsorption of the methylchlorosilanes on hydroxylated monoclinic HfO₂(-111), with 2.3 terminal OH and 2.3 bridging OH per nm², changing the number of Cl", "Core levels of the products of the adsorption of the compounds SiX4 on hydroxylated monoclinic HfO₂(-111), with 2.3 terminal OH and 2.3 bridging OH per nm², changing the ligands", "Core levels of the products of the adsorption of the compounds MCl4 on hydroxylated monoclinic HfO₂(-111), with 2.3 terminal OH and 2.3 bridging OH per nm², changing the central atom M", "Core levels of the products of the adsorption of SiCl4 on hydroxylated crystalline oxides, changing the oxide", "Core levels of the products of the adsorption of SiCl4 on hydroxylated HfO₂, changing its form and face", "Core levels of the products of the adsorption of SiCl4 on the metals, nitrides and oxides that meet in selective deposition, changing the surface", "Core levels of the products of the adsorption of SiCl4 on monoclinic HfO₂(-111), changing how the surface is ended"], "slab": "The slab was cut from the bulk crystal, with 3 trilayers, of which the lowest is held. Water was split on it, at places that were sought with the learned potential PET-MAD and ranked in r²SCAN+rVV10. Its back has the same ending, which is held too. Here its cell has 12 H, 78 O, 36 Hf, Si and 4 Cl in all, on 1.31 nm², which makes 0.76 of the added species per nm². A terminal OH can lean over to bridge two Hf at almost no change of energy, so an adsorbate can move it. On the like face of ZrO₂ every OH is bridging.", "definition": "A binding energy is the energy that takes one electron out of that atom's core shell, with the other electrons relaxed and the nuclei held, as in the main line of an X-ray photoelectron spectrum (XPS). It counts from the clean face's vacuum level, with the substrate's own lines held where they are on the clean face, as spectra are aligned in practice. A measured spectrum counts from the sample's Fermi level, and so lies several eV lower, so it's the distances between the lines here, the substrate's included, that compare with one. A shift is this line less the other, so that a positive one is a higher binding energy. Its initial-state part is the change in the depth of the shell's Kohn–Sham level without a hole, and its final-state part is the rest, which is negative where the hole is better screened. Satellites, multiplets and vibrations are left out.", "method": "Plane-wave PAW DFT in VASP 6.6.1, in r²SCAN, HSE06 and PBEsol, all on that one structure, with a cutoff of 450 eV, real-space projectors, Gaussian smearing of 0.05 eV, the Γ point, and the Coulomb kernel cut off across the vacuum. The PAW files are H, O, Hf_sv_GW, Si_GW and Cl_GW. Each energy is the difference of two self-consistent total energies, with and without the hole (ΔSCF). The hole is spherical and has no spin, and the rest of the core is frozen. The runs have no spin. The electron leaves the slab. Our own classical correction turns the thin slab, with a hole in every cell, into a thick solid with one hole. It treats the hole as a charge in a layered dielectric (after Komsa and Pasquarello, Phys. Rev. Lett. 110, 095505, 2013), whose permittivity is the slab's own answer to a field in r²SCAN. With a hole the bands' fillings are held, with few or no empty bands, so VASP's warnings of too few bands and of their order are expected. The energy is minimised until a step gains under 3 meV, or for at most 16 steps (twice, if those still gain over 30), in PBEsol from the ground state's orbitals, and then in each other functional from the last one's. That aims at the state which grows out of the ground state, though where the hole pulls an empty level down, electrons can drift into it. Charges are Bader's, from critic2, and count the hole's own. They're only a rough guide to a shift, since a hole makes its atom's basin swell, and the border between two atoms of one element moves easily. So a species' gain of Bader electrons overstates what the hole draws from the slab, most of all where its atom is bonded to the surface. A bond here is a distance within about 0.4 Å of the sum of two covalent radii.", "scale": "The calculation gives only differences, so each functional is made to match one measured line of each element, which no shift depends on: Si 2p3/2 at 107.1 eV in SiH4 gas (our estimate from the 107.3 eV that Ozaki et al., 2016 give for Si 2p, which we take for the doublet's centre); Cl 2p3/2 at 207.39 eV in HCl gas (as given by Beach, 1985); Hf 4f7/2 at 14.2 eV from the Fermi level in hafnium (as given by the X-Ray Data Booklet), with HSE06 made to match r²SCAN on HfCl4 gas instead; O 1s at 539.9 eV in H2O gas (as given by Ozaki et al., 2016). ", "known_errors": "Our lab check was on OH, water and small molecules on oxides, half of them on TiO₂. r²SCAN missed 14 measured shifts between two lines of one element in one sample by 0.30 eV on average, or 11% of their mean size (HSE06 by 0.31 eV and PBEsol by 0.29 eV), and by 1.1 at most, and had the right sign in 14 of the 14 of 0.2 eV or more. It missed 4 distances between lines of unlike elements by 0.34 eV on average, or 0.16% (HSE06 by 0.26 eV and PBEsol by 0.53 eV), and by 0.5 at most. That met our own marks. It had no case like this one, with such a species on this sort of substrate, so these values' errors may be larger. A transition metal's own line in a compound is less sure: r²SCAN missed 6 measured shifts of Ti, Cr, Fe and Co between gases by 0.45 eV on average, or 18% (HSE06 by 0.30 eV). The scale of Hf is set in a metallic crystal, and carries over to other materials less well. On such scales r²SCAN's binding energies of gases were off from measurements by -0.1 to +0.1 eV for Sn, -1.2 to -0.3 eV for Ti, -1.1 to -0.3 eV for Cr, +0.3 to +0.4 eV for Fe and +0.2 to +0.9 eV for Co (at most 0.3%), and no other element was tested. A distance between such a line and another element's has that error too, and shifts between like compounds should be surer. On the molecules by which we chose the PAW files, r²SCAN's shifts differed on average from those of all-electron PySCF, whose whole core relaxes, by 0.18 eV for Si (7%; 6 molecules; 0.11 eV in the final-state part alone), 0.09 eV for Cl (3%; 7 molecules; 0.03 eV in the final-state part alone), 0.04 eV for Hf (2%; 3 molecules; 0.25 eV in the final-state part alone) and 0.03 eV for O (2%; 8 molecules; 0.05 eV in the final-state part alone). In tests on a few insulators and semiconductors, a line moved by 0.03 eV on average and 0.16 at most with the holes twice as far apart, at the same coverage (21 holes, in PBEsol); by 0.03 eV on average and 0.10 at most with a thicker slab (9 holes, in PBEsol); by 0.01 eV on average and 0.08 at most with a finer k-mesh (15 holes, in PBEsol); by 0.03 eV on average and 0.13 at most with a cutoff of 600 eV and exact projectors (9 holes, in r²SCAN). Between our thin slabs of one compound, the distance of the substrate's own lines from each other varies by up to about 0.4 eV (0.7 in SrTiO₃). No shift of a surface species from a free molecule was checked against measurements, and such a one also has the error of the face's vacuum level. The lines are for this coverage, and include the field of the species in the other cells. In three PBEsol tests outside metals, a quarter of the coverage moved a line by 0.14 to 0.37 eV, or 14 to 27% of the species' change to the vacuum level. A line also depends on its structure: bonds 0.02 Å shorter moved one molecule's Hf 4f by 0.22 eV.", "substrate": {"about": "Its own lines are of a hole on one atom near the clean slab's middle, which is only 5 Å under its outermost atoms, moved by their initial-state shifts to the mean of that element's atoms there.", "binding_energy_eV": {"Hf 4f7/2": {"r²SCAN": 21.33, "HSE06": 21.31, "PBEsol": 20.97}, "O 1s": {"r²SCAN": 535.2, "HSE06": 535.2, "PBEsol": 535.35}}, "standard_deviation_of_those_atoms'_levels_in_r²SCAN_eV": {"Hf": 0.05, "O": 0.21}, "electronic_permittivity_in_the_slab's_middle_in_r²SCAN": 4.5, "change_of_the_vacuum_level_from_the_clean_face's_in_r²SCAN_eV": 0.68}, "lines": [{"line": "Si 2p3/2", "atom": "Si1", "which_is": "Si in Cl3Si, bonded to 3 Cl, and to 2 O of the surface", "atoms_like_it_with_itself": 1, "bond_lengths_ang": {"Cl": [2.12, 2.14, 2.15], "surface O": [1.69, 1.75]}, "height_over_the_clean_face's_outermost_heavy_atom_ang": 0.7, "binding_energy_eV": {"r²SCAN": 108.53, "HSE06": 108.64, "PBEsol": 108.26}, "shifts": [{"from": "free SiCl4's Si bonded to 4 Cl", "eV": {"r²SCAN": -1.67, "HSE06": -1.63, "PBEsol": -1.73}, "initial-state_part_in_r²SCAN_eV": -0.46, "final-state_part_in_r²SCAN_eV": -1.21}], "in_r²SCAN": {"bader_charge_without_and_with_the_hole_e": [3.02, 2.6], "species'_gain_of_bader_electrons_with_the_hole": 0.42, "correction_for_the_hole's_images_already_included_eV": 2.66}}, {"line": "Cl 2p3/2", "atom": "Cl2", "which_is": "Cl, bonded to Hf of the surface", "atoms_like_it_with_itself": 1, "bond_lengths_ang": {"surface Hf": [2.53]}, "hydrogen_bonds": ["accepted from O, 2.13 Å from the H"], "height_over_the_clean_face's_outermost_heavy_atom_ang": 0.8, "binding_energy_eV": {"r²SCAN": 202.73, "HSE06": 202.72, "PBEsol": 202.81}, "shifts": [{"from": "free SiCl4's Cl bonded to Si", "eV": {"r²SCAN": -3.98, "HSE06": -4.0, "PBEsol": -3.89}, "initial-state_part_in_r²SCAN_eV": -2.49, "final-state_part_in_r²SCAN_eV": -1.49}], "in_r²SCAN": {"bader_charge_without_and_with_the_hole_e": [-0.72, 0.04], "species'_gain_of_bader_electrons_with_the_hole": 0.2, "correction_for_the_hole's_images_already_included_eV": 2.58}}, {"line": "Cl 2p3/2", "atom": "Cl3", "which_is": "Cl in Cl3Si, bonded to Si, and to Hf of the surface", "atoms_like_it_with_itself": 2, "bond_lengths_ang": {"Si": [2.15], "surface Hf": [2.76]}, "height_over_the_clean_face's_outermost_heavy_atom_ang": 0.9, "binding_energy_eV": {"r²SCAN": 204.77, "HSE06": 204.79, "PBEsol": 204.73}, "shifts": [{"from": "free SiCl4's Cl bonded to Si", "eV": {"r²SCAN": -1.95, "HSE06": -1.93, "PBEsol": -1.97}, "initial-state_part_in_r²SCAN_eV": -0.46, "final-state_part_in_r²SCAN_eV": -1.49}], "in_r²SCAN": {"bader_charge_without_and_with_the_hole_e": [-0.72, 0.0], "species'_gain_of_bader_electrons_with_the_hole": 0.18, "range_of_the_like_atoms'_initial-state_shifts_from_this_one_eV": [0.0, 0.22], "correction_for_the_hole's_images_already_included_eV": 2.64}}, {"line": "Cl 2p3/2", "atom": "Cl4", "which_is": "Cl in Cl3Si, bonded to Si", "atoms_like_it_with_itself": 1, "bond_lengths_ang": {"Si": [2.12]}, "height_over_the_clean_face's_outermost_heavy_atom_ang": 2.7, "binding_energy_eV": {"r²SCAN": 204.01, "HSE06": 204.02, "PBEsol": 204.03}, "shifts": [{"from": "free SiCl4's Cl bonded to Si", "eV": {"r²SCAN": -2.71, "HSE06": -2.7, "PBEsol": -2.66}, "initial-state_part_in_r²SCAN_eV": -1.57, "final-state_part_in_r²SCAN_eV": -1.14}], "in_r²SCAN": {"bader_charge_without_and_with_the_hole_e": [-0.74, 0.04], "species'_gain_of_bader_electrons_with_the_hole": 0.17, "correction_for_the_hole's_images_already_included_eV": 2.87}}, {"line": "Hf 4f7/2", "atom": "Hf5", "which_is": "surface Hf bonded to 6 O, and to Cl of the species", "atoms_like_it_with_itself": 3, "bond_lengths_ang": {"O": [1.98, 2.04, 2.13, 2.14, 2.2, 2.35], "species Cl": [2.7]}, "height_over_the_clean_face's_outermost_heavy_atom_ang": -1.6, "binding_energy_eV": {"r²SCAN": 21.66, "HSE06": 21.66, "PBEsol": 21.27}, "shifts": [{"from": "the substrate's own line", "eV": {"r²SCAN": 0.33, "HSE06": 0.35, "PBEsol": 0.3}, "initial-state_part_in_r²SCAN_eV": 0.24, "final-state_part_in_r²SCAN_eV": 0.09}], "in_r²SCAN": {"bader_charge_without_and_with_the_hole_e": [2.63, 2.77], "range_of_the_like_atoms'_initial-state_shifts_from_this_one_eV": [-0.17, 0.06], "correction_for_the_hole's_images_already_included_eV": 2.36}}, {"line": "O 1s", "atom": "O6", "which_is": "surface O bonded to 3 Hf, and to Si of the species", "atoms_like_it_with_itself": 1, "bond_lengths_ang": {"Hf": [2.3, 2.35, 2.39], "species Si": [1.75]}, "height_over_the_clean_face's_outermost_heavy_atom_ang": -1.0, "binding_energy_eV": {"r²SCAN": 536.18, "HSE06": 536.2, "PBEsol": 536.25}, "shifts": [{"from": "the substrate's own line", "eV": {"r²SCAN": 0.98, "HSE06": 1.01, "PBEsol": 0.9}, "initial-state_part_in_r²SCAN_eV": 0.61, "final-state_part_in_r²SCAN_eV": 0.37}], "in_r²SCAN": {"bader_charge_without_and_with_the_hole_e": [-1.5, -0.9], "correction_for_the_hole's_images_already_included_eV": 2.45}}, {"line": "O 1s", "atom": "O7", "which_is": "surface O bonded to H and Hf, and to Si of the species", "atoms_like_it_with_itself": 1, "bond_lengths_ang": {"H": [0.99], "Hf": [2.17], "species Si": [1.69]}, "hydrogen_bonds": ["donated to Cl, 2.13 Å from the H"], "height_over_the_clean_face's_outermost_heavy_atom_ang": 0.1, "binding_energy_eV": {"r²SCAN": 537.84, "HSE06": 537.84, "PBEsol": 537.78}, "shifts": [{"from": "the substrate's own line", "eV": {"r²SCAN": 2.63, "HSE06": 2.64, "PBEsol": 2.44}, "initial-state_part_in_r²SCAN_eV": 1.51, "final-state_part_in_r²SCAN_eV": 1.12}], "in_r²SCAN": {"bader_charge_without_and_with_the_hole_e": [-1.52, -0.94], "correction_for_the_hole's_images_already_included_eV": 2.56}}], "agreement_of_the_functionals": {"shifts_whose_sign_they_agree_on": 7, "shifts_whose_sign_they_disagree_on": 0, "their_mean_span": "0.09 eV, or 5% of the shifts' mean size"}, "clean_face's_top_atoms'_binding_energies_in_r²SCAN_eV": ["O bonded to H and Hf, 0.0 Å deep: 535.96", "Hf bonded to 7 O, 1.9 Å deep: 21.28", "Hf bonded to 7 O, 2.2 Å deep: 21.59", "O bonded to H and 2 Hf, 0.6 Å deep: 536.22", "O bonded to 3 Hf, 1.3 Å deep: 534.75", "O bonded to 3 Hf, 1.2 Å deep: 535.15", "Hf bonded to 6 O, 1.9 Å deep: 21.52", "O bonded to 4 Hf, 2.8 Å deep: 535.51", "O bonded to 3 Hf, 2.0 Å deep: 534.75", "O bonded to 3 Hf, 1.7 Å deep: 535.11", "O bonded to 3 Hf, 3.2 Å deep: 535.19"], "structure": {"about": "In Å, with z along the outward normal. The atoms with lines are numbered, and the rest of the species and the slab's nearest atoms follow.", "cell_ang": [[11.87, 0.0, 0.0], [-4.945, 11.033, 0.0], [0.0, 0.0, 24.0]], "atoms": ["Si1 0.00 0.00 0.00", "Cl2 -4.18 1.56 0.09", "Cl3 1.15 -1.81 0.20", "Cl4 -0.65 -0.15 2.01", "Hf5 1.57 2.00 -2.28", "O6 0.46 0.02 -1.69", "O7 -1.57 0.20 -0.58", "Cl 0.94 1.89 0.34", "H -2.36 0.46 -0.03", "O 2.79 3.52 -2.65", "O 2.42 0.91 -3.77", "O 3.28 1.13 -1.35", "O -0.21 1.93 -3.46", "Hf -1.55 0.41 -2.74", "O 0.45 3.85 -1.90", "Hf 1.05 -2.14 -2.54", "Hf -4.62 1.64 -2.40", "H 3.79 1.83 -0.88", "O -0.99 -1.56 -3.27", "O -3.45 -0.20 -2.57", "H -6.54 3.34 -0.12", "O -2.58 2.22 -2.57", "O 6.01 -0.02 -1.90", "O 3.02 -1.50 -2.43", "O -0.23 -3.67 -1.86", "O -5.02 3.71 -2.06", "O -3.07 -2.60 -1.30", "Hf 4.24 0.09 -2.91", "Hf 1.69 5.36 -2.62", "Hf -1.34 3.81 -2.92", "O 1.42 2.52 -5.78", "O 3.84 -3.93 -0.69"]}, "run_times": ["the ground state of a slab in VASP, in PBEsol and then r²SCAN and then HSE06, with its answer to a field (131 atoms): 4,154 s on 16 vCPUs (AMD EPYC).", "a core hole of a slab in VASP, in PBEsol and then r²SCAN and then HSE06, 7 runs (131 atoms): 1,656 to 3,012 s each on 16 vCPUs (AMD EPYC, Intel Xeon)."]}